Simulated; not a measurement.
{"formula": "Gd4GaSbS9", "space_group": "Aea2", "property": "the band gap in LAK, TASK, mTASK or HLE17, semilocal stand-ins for a hybrid", "method": {"name": "a meta-GGA made for gaps, starting from the crystal as relaxed in r²SCAN", "program": "VASP 6.6.1", "settings": {"functional": "mTASK"}, "in_general": "Each meta-GGA is self-consistent on the ground state's structure and magnetic order, without spin–orbit coupling. Against measured gaps, our mean signed errors for s–p semiconductors and for insulators over 4.5 eV were: TASK +0.1 and −0.5 eV, mTASK +0.4 and +0.5, LAK −0.2 and −2.4, HLE17 −0.3 and −1.7, and r²SCAN −0.6 and −2.5. All were low for oxides with empty d shells, and TASK averaged −0.7 in oxides and fluorides. VASP gives the levels, and our own scripts find the band edges. Any check in GPAW calls Libxc through a wrapper of our own for LAK and HLE17, and makes some of its PAW files afresh."}, "values": {"band_gap_in_mTASK_in_eV": null, "excess_of_the_least_direct_gap_over_the_band_gap_in_mTASK_in_eV": null}, "structure": {"cell": {"a": 13.603, "b": 13.979, "c": 14.227}, "sites": [["Gd", "8b", 0.0995, 0.1719, 0], ["Gd", "8b", 0.1041, 0.1102, 0.4509], ["Gd", "8b", 0.185, 0.1661, 0.718], ["Gd", "8b", 0.1878, 0.3906, 0.4909], ["Ga", "8b", 0.0909, 0.3951, 0.227], ["Sb", "8b", 0.1141, 0.4213, 0.7633], ["S", "4a", 0, 0, 0.0069], ["S", "4a", 0, 0, 0.6359], ["S", "8b", 0.011, 0.1925, 0.8198], ["S", "8b", 0.0697, 0.2536, 0.5747], ["S", "8b", 0.0812, 0.0936, 0.2543], ["S", "8b", 0.0997, 0.4097, 0.935], ["S", "8b", 0.1882, 0.3019, 0.1324], ["S", "8b", 0.1977, 0.4865, 0.3143], ["S", "8b", 0.2451, 0.2326, 0.3861], ["S", "8b", 0.247, 0.0581, 0.0702]], "relaxed_in": "r²SCAN", "starting_structure": "a measured one from the Crystallography Open Database"}, "notes_on_the_results": {"notes": ["Band gap in mTASK, by VASP, on the structure and in the magnetic order that r²SCAN gave: not settled, since the electrons did not reach self-consistency. VASP's last run ended with a residual of 0.0891 in the density, where under 0.02 is needed."]}, "run_times": {"this_calculation": ["VASP, mTASK ground state and band-edge search, including its r²SCAN start, with its SCF unconverged (60 atoms, 8 k-points, spin-polarised): 13 h on 60 vCPUs (AMD EPYC)."]}}